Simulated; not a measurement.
{"formula": "Nb5Se4", "space_group": "I4/m", "property": "dilute substitutional solute", "of": {"solute": "Sn"}, "method": {"name": "r²SCAN supercell, relaxed in a fixed cell and corrected for its strain", "program": "dft", "known_error": "In pure non-magnetic metals, plain r²SCAN missed 22 measured heats of solution by 0.13 eV on average and up to 0.5, 32 changes of volume by 0.6 Å³ and up to 3.8, with transition metals' the worst, and 18 bindings with a vacancy by 0.07 eV and up to 0.2, and all three heats at saturation were 0.3 to 0.7 eV too high; no compound was checked."}, "notes": ["One atom of Sn took the place of one of Se or Nb in a supercell of 54 atoms that repeats every 9.9 Å, and the atoms were relaxed in the fixed cell. Each of three unlike sites was calculated.", "An element's sites are numbered in the order in which the structure lists them."], "structure": {"cell": {"a": 9.942, "c": 3.45}, "sites": [["Nb", "2a", 0, 0, 0], ["Nb", "8h", 0.3048, 0.3737, 0], ["Se", "8h", 0.0589, 0.2809, 0]], "relaxed_in": "r²SCAN", "starting_structure": "a calculated one from the Materials Project"}, "values": {"replaces": "Se", "heat_of_solution_from_its_element_eV": -0.09, "chemical_potential_of_the_replaced_atom_for_that_heat_from_its_element_eV": -1.76, "heat_of_solution_at_saturation_eV": 0.66, "change_of_volume_Å3_per_solute_atom": 4.5}, "ground_state": {"method": "r²SCAN", "program": "dft", "energy_above_hull_meV_per_atom": 12, "magnetic_order": "none"}, "notes_on_the_results": {"notes": ["Its heat of solution on Se is −0.09 eV, counted from grey Sn (space group Fd-3m), so dissolving it gives off heat. That is for the growth of the host that favours the solute most, with a chemical potential, counted from the element at 0 K, of −1.76 eV for Se, in equilibrium with solid Nb₂Se from the Materials Project and solid Nb₃Se₄ from the Materials Project. The heat would be 2.26 eV on Nb1 and 2.98 eV on Nb2, in the growth that favours each. At saturation the heat on Se is 0.66 eV, with chemical potentials, counted from the elements at 0 K, of −0.75 eV for Sn and −1.76 eV for Se, in equilibrium with solid Nb₂Se from the Materials Project, solid Nb₃Se₄ from the Materials Project and solid Nb₃Sn from the Materials Project. The higher the heat at saturation, the less dissolves. r²SCAN puts grey tin about 0.1 eV too low beside the metal, which raises a heat that is counted from it.", "With the Sn on Se, relaxing moves the nearest atoms: 6 Nb by up to 0.10 Å outwards. The Sn ends 0.24 Å off the site, and as nearest neighbours has 6 Nb at 2.71 to 3.07 Å. By the cell's stress and the host's bulk modulus, each atom of Sn would swell the crystal by 4.5 Å³, or 24% of a mean atom's volume. This state has no moments, and no run started with one on the solute.", "On Nb1 the Sn would change the volume by +1.5 Å³, and has 10 Nb at 2.85 to 3.35 Å and 4 Se at 3.10 Å. On Nb2 it would change the volume by +9.1 Å³, and has 5 Se at 2.76 to 2.93 Å and 5 Nb at 2.96 to 3.21 Å.", "No site between the atoms was calculated. Each cell was relaxed again after the Sn had been pushed 0.3 Å off its place, so that no symmetry could hold it. That gained no more than 0.02 eV. A lower form may still have been missed. Zero-point motion and the entropy of vibrations are left out."]}, "run_times": {"this_property": ["Choice of a supercell: 3 s on 16 vCPUs (AMD EPYC).", "r²SCAN single point (9 atoms, 768 k-points): 27 s on 4 vCPUs (Intel Xeon).", "r²SCAN single point, 8 runs: from 7 s (9 atoms, 768 k-points) to 2.1 min (54 atoms, 128 k-points) on 16 vCPUs (AMD EPYC), summing to 9.6 min.", "r²SCAN relaxation in a fixed cell, 9 runs (54 atoms, 3×3×3 k-mesh): from 26 s (4 steps) to 2.3 min (6 steps) on 16 vCPUs (AMD EPYC), summing to 12 min.", "Together these used 5.9 vCPU-hours.", "Its runs, timed or not, include those on the perfect crystal, but not any shared ones behind its elements' energies and its competing phases."]}}